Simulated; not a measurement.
{"formula": "K2PaBr2Cl4", "space_group": "I4/mmm", "property": "relaxed structure and formation energy", "method": {"name": "r²SCAN+rVV10", "program": "dft", "known_error": "On compounds of Pa to Cm in our tests, with or without rVV10, it missed over 50 measured formation enthalpies by 0.07 to 0.08 eV per atom and 147 volumes by 2.2% on average. Its competing phases and elements may have used any of our builds. Put on one zero, their energies agreed within 0.13 meV per atom in nine of ten, but about one magnetic run in fifty ended in another state."}, "notes": ["A learned potential took the relaxation's first steps, and DFT finished it. No distortion of lower symmetry was looked for, except any that an order of spins or orbitals brings, so the crystal may be unstable against one.", "The values with spin–orbit coupling rest on a further run, with no atom moved and the spins started along c. All the others leave it out. With Pa to Cm we haven't tested the coupling's effect on the formation energy against measurement, and it can differ much between functionals and between programs.", "The hull is built from a list of measured and predicted phases of these elements, in the same method. Most of those were relaxed by a learned potential and then loosely by DFT, which in a few left the potential's cell as it was.", "In our tests the cohesive energies of Th to Cm missed by up to 1 eV per atom.", "The formation energy is relative to bcc K, tetragonal Pa, solid Br₂ and Cl₂ molecules.", "Our list of phases has no other structure of this formula, so none was compared.", "Few compounds of Pa have been made, so a missing competing phase is likelier than usual.", "A partly filled 5f shell has several states in r²SCAN, and a calculation can end in one that is up to 0.1 eV per atom above the lowest, with another gap and another ranking of the magnetic orders.", "The moments on protactinium are the spins alone, without the orbital moment, which opposes the spin and is usually as large or larger. The real moments on protactinium, and their order, may be quite different, or they may vanish.", "Protactinium has no stable isotope, so this crystal is radioactive.", "With spin–orbit coupling a gap in r²SCAN+rVV10 is usually too narrow, so it needn't be nearer the real one than the gap without.", "r²SCAN+rVV10 can choose the wrong magnetic order, or give one to a crystal that really has none."], "caution": "Some of these results are doubtful; see the notes after them.", "values": {"formation_energy_eV_per_atom": -2.145, "energy_above_hull_meV_per_atom": 39, "cohesive_energy_eV_per_atom": 4.03, "band_gap_eV": 1.26, "gap_is_direct": true, "least_direct_gap_eV": 1.26, "density_g_per_cm3": 3.56, "volume_Å3_per_atom": 31.68, "magnetic_order": "ferromagnetic", "kind_of_order_is_decided_in_this_method": false, "net_moment_μB_per_formula_unit": 1.0, "formation_energy_with_spin_orbit_eV_per_atom": -2.143, "band_gap_with_spin_orbit_eV": 1.08, "dimensions_of_bonding": 3, "is_polar": false, "nearest_neighbours_Å": {"Pa–Cl": 2.62, "Pa–Br": 2.81, "K–Br": 3.63}, "neighbours": {"K": "4 Br at 3.63 Å and 8 Cl at 3.73 Å [KBr₄Cl₈ cuboctahedron]", "Pa": "4 Cl at 2.62 Å and 2 Br at 2.81 Å [PaCl₄Br₂ octahedron]", "Br": "1 Pa at 2.81 Å and 4 K at 3.63 Å", "Cl": "1 Pa at 2.62 Å and 4 K at 3.73 Å"}, "lowest_mixture_of_other_formulas": [{"formula": "K2PaCl6", "space_group": "P2_1/c", "share_of_atoms": 0.667, "formation_energy_eV_per_atom": -2.341, "structure_is_from": "Alexandria"}, {"formula": "K2PaBr6", "space_group": "P2_1/c", "share_of_atoms": 0.333, "formation_energy_eV_per_atom": -1.873, "structure_is_from": "Alexandria"}], "energy_above_that_mixture_meV_per_atom": 39}, "structure": {"cell": {"a": 7.254, "c": 10.837}, "sites": [["K", "4d", 0, 0.5, 0.25], ["Pa", "2a", 0, 0, 0], ["Br", "4e", 0, 0, 0.2589], ["Cl", "8h", 0.2551, 0.2551, 0]], "relaxed_in": "r²SCAN+rVV10", "before_relaxation": {"source": "a calculated one from the Alexandria database", "space_group": "I4/mmm", "cell": {"a": 7.507, "c": 11.139}, "sites": [["K", "4d", 0, 0.5, 0.25], ["Pa", "2a", 0, 0, 0], ["Br", "4e", 0, 0, 0.2538], ["Cl", "8h", 0.2477, 0.2477, 0]]}}, "notes_on_the_results": {"notes": ["Another state ties with parallel spins, which are shown by convention.", "The magnetic order is undecided, since the lowest states are too close to rank with confidence. The spins lie 7.3 Å or more apart and hardly couple, so they would be paramagnetic at all but the lowest temperatures.", "The gap depends on the order: in r²SCAN+rVV10 and on the same k-points, another state, with opposed spins and no net moment, has a gap that is 0.08 eV wider.", "The band gap is direct, at the zone-boundary point k = (0, 0, 1). Both edges of the gap belong to the majority spin. The valence bands are as high at the zone-boundary point k = (0.5, 0.5, 0), to within 0.01 eV. r²SCAN puts the filled 5f levels of protactinium too high and the empty ones too low, so the real gap may be much wider than r²SCAN's, as it was by 1.5 to 2 eV in our tests of three dioxides. Here k is in the reciprocal axes of the conventional cell."]}, "run_times": {"relaxation_and_ground_state": ["The learned potential PET-MAD, first guess at the structure, which DFT may not use (9 atoms): 14 s on 4 vCPUs (AMD EPYC).", "r²SCAN+rVV10 single point, 7 runs: from 10 s (9 atoms, 75 k-points, light settings) to 23 s (9 atoms, 128 k-points, spin-polarised) on 4 vCPUs (Intel Xeon), summing to 2.1 min.", "r²SCAN+rVV10 single point, 3 runs (18 atoms, spin-polarised): from 8 s (64 k-points) to 16 s (32 k-points, light settings) on 16 vCPUs, summing to 34 s.", "r²SCAN+rVV10 relaxation (9 atoms, 75 k-points, spin-polarised, 6 steps): 15 s on 16 vCPUs (Intel Xeon).", "r²SCAN+rVV10 single point with band energies, 2 runs (9 atoms, 128 k-points, spin-polarised): 12 s (bands at 36 k-points) and 17 s (bands at 42 k-points) on 16 vCPUs (Intel Xeon).", "r²SCAN+rVV10 single point with band energies (9 atoms, 3×3×3 k-mesh, bands at 15 k-points, spin-polarised): 23 s on 4 vCPUs (Intel Xeon).", "r²SCAN+rVV10+SOC single point with band energies, 2 runs (9 atoms, 3×3×3 k-mesh): 16 s (bands at 15 k-points) and 16 s (with a search for the band edges over many further k-points) on 16 vCPUs (Intel Xeon).", "Together these used 40 vCPU-minutes."]}}